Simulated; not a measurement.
{"material": "amorphous Si₆₄Na₂₇P₉ oxide", "family": "silicate glasses and oxynitrides", "design": {"base": "Si", "second": "Na", "second_percent": 27, "third": "P", "third_percent": 9, "fourth": null, "fourth_percent": 0, "nitrogen": 0}, "nominal_atomic_percent": {"Na": 10.23, "O": 62.12, "P": 3.41, "Si": 24.24}, "method": "One cell of this glass, which learned potentials quenched from the melt and DFT then relaxed. One cell's values scatter about the glass's. Springs kept the hot anions from pairing. So fast a quench leaves more disorder than a real glass has, and the composition may really crystallise or unmix. VASP then calculated the cells in r²SCAN+rVV10 at one k-point, without spin. A cell counts as relaxed if no force is over 0.15 eV/Å. A learned potential proposes how the ions follow a strain or a field, and directions in which it slides are pinned. That can leave one cell's modulus a fifth too high. The moduli are Voigt's averages, an upper bound. Neighbours are counted within 1.32 times the cation's usual distance to its three nearest anions, and their means are over the cations. The mean bond length averages each kind of bond's median. The formation energy is from the elements' crystals and molecules, whose runs had their own cutoff and k-meshes, with no correction. The electrons' responses are plain r²SCAN's. The spectrum is of independent electrons on a finer mesh, with the empty bands raised by HSE06's shift. Tauc's line is fitted where α is 30,000 to 200,000 per cm, and no gap is given where it ends well below the cells' lowest transitions. The index is at 633 nm, from ε∞ in a finite field, with that spectrum's dispersion.", "check_against_measurements": {"summary": "Against measurements on dense films and bulk glasses of oxides and oxynitrides, this method's mean error, and its root-mean-square error in a change, were: density 1% low and 5% (45 cases); Young's modulus 18% low and 21% (29 cases); index 1% high and 3% (34 cases); dielectric constant κ 3% low and 37% (76 cases); Tauc gap 13% low and 23% (31 cases, and 1 with no value). Over amorphous materials of all sorts, they were 1% high and 2% for 50 bond lengths, and 1% high and 13% for 53 coordination numbers. No formation energy or thermal conductivity was compared.", "properties": {"density": {"bar": "met", "least_change_taken_as_resolved": "12%"}, "Young's modulus": {"bar": "missed, with an error in a change of 21% (23% among films), against a bar of 11% and 64% for predicting no change", "least_change_taken_as_resolved": "26%"}, "refractive index": {"bar": "missed, with an error in a change of 4.1% among films, against a bar of 3.5% and 19% for predicting no change", "least_change_taken_as_resolved": "7%"}, "dielectric constant κ": {"bar": "missed, with an error in a change of 37% (45% among films), against a bar of 15% and 90% for predicting no change", "least_change_taken_as_resolved": "57%"}, "Tauc gap": {"bar": "missed, with an error in a change of 23%, against a bar of 9% and 39% for predicting no change", "least_change_taken_as_resolved": "26%"}, "mean bond length": {"bar": "missed, with an error in a change of 2.7% among films, against a bar of 2% and 22% for predicting no change", "least_change_taken_as_resolved": "4%"}, "mean coordination number": {"bar": "missed, with an error in a change of 13% (15% among films), against a bar of 10% and 69% for predicting no change", "least_change_taken_as_resolved": "17%"}}}, "atoms_in_the_cell": {"Na": 11, "O": 63, "P": 3, "Si": 25}, "density_g_per_cm3": 2.352, "youngs_modulus_gpa": 56.093, "mean_coordination": 4.205, "mean_bond_length_angstrom": 1.848, "formation_energy_ev_per_atom": -2.799, "static_dielectric_constant": 4.994, "refractive_index": 1.482, "tauc_gap_ev": 6.223, "bulk_modulus_gpa": 35.306, "shear_modulus_gpa": 22.706, "electronic_dielectric_constant": 2.172, "hse06_gap_between_levels_at_gamma_ev": 6.009, "failures": [], "structure_from_the_learned_potential": {"cubic_cell_side_angstrom": 11.365, "positions_angstrom": {"Na": [[10.028, 6.994, 4.912], [9.927, 1.81, 1.157], [5.239, 6.76, 10.678], [0.764, 10.433, 3.047], [2.718, 4.164, 5.073], [9.147, 4.776, 3.092], [9.42, 0.792, 4.446], [4.165, 9.032, 2.485], [7.049, 6.687, 6.025], [10.405, 7.109, 0.878], [5.351, 3.87, 6.303]], "O": [[5.111, 6.017, 7.005], [1.815, 6.334, 4.553], [8.196, 8.195, 4.853], [1.549, 0.373, 9.438], [3.604, 10.166, 8.162], [2.292, 5.968, 2.054], [0.112, 5.464, 8.679], [1.018, 3.795, 6.833], [7.509, 2.951, 6.547], [5.422, 1.662, 7.292], [2.521, 5.718, 7.515], [10.285, 9.339, 7.04], [7.902, 0.653, 7.835], [2.378, 8.901, 3.803], [9.202, 4.371, 7.909], [3.142, 5.426, 11.143], [10.029, 11.022, 2.52], [11.212, 10.643, 5.135], [1.181, 7.032, 0.083], [7.388, 10.885, 4.863], [8.489, 5.762, 1.127], [8.712, 5.042, 5.365], [9.635, 11.11, 9.651], [2.406, 0.214, 0.581], [1.213, 10.229, 7.251], [8.169, 9.346, 8.364], [11.021, 6.336, 2.934], [7.962, 0.478, 1.228], [1.026, 1.824, 2.116], [0.231, 10.405, 11.288], [7.134, 10.921, 10.133], [6.153, 1.659, 2.721], [10.184, 2.783, 3.156], [7.715, 9.542, 2.556], [9.436, 6.974, 7.857], [6.977, 2.777, 9.095], [9.08, 3.533, 11.334], [4.756, 0.426, 4.467], [9.255, 5.777, 10.157], [5.421, 10.658, 6.721], [4.862, 0.495, 9.386], [4.564, 3.127, 4.419], [2.116, 3.823, 9.292], [3.043, 0.96, 7.271], [4.677, 3.717, 10.063], [3.594, 1.588, 2.46], [3.273, 7.797, 6.155], [10.028, 2.733, 6.075], [6.97, 4.824, 10.715], [5.731, 9.279, 4.34], [5.436, 0.009, 0.639], [0.853, 2.108, 4.801], [9.202, 9.555, 0.45], [10.378, 8.632, 9.648], [3.652, 7.594, 0.747], [0.449, 1.299, 7.319], [5.036, 9.355, 10.259], [6.37, 2.407, 0.261], [0.698, 8.303, 5.768], [2.7, 2.83, 0.28], [3.811, 7.584, 8.792], [2.441, 9.419, 10.329], [1.164, 4.156, 3.374]], "P": [[0.185, 9.702, 6.215], [8.501, 4.898, 11.278], [2.495, 6.637, 0.646]], "Si": [[1.437, 4.714, 8.117], [6.938, 1.959, 7.704], [8.874, 3.858, 6.381], [0.37, 2.736, 3.339], [7.415, 9.34, 4.149], [5.564, 10.881, 10.456], [3.771, 6.775, 7.328], [3.687, 9.104, 9.336], [0.244, 2.476, 6.259], [1.101, 5.778, 3.167], [6.231, 3.377, 10.37], [2.458, 1.65, 1.358], [6.482, 1.133, 1.245], [2.162, 7.893, 4.973], [10.218, 9.934, 10.623], [1.702, 10.785, 10.726], [8.772, 10.49, 1.762], [9.564, 8.532, 8.241], [9.872, 5.602, 8.659], [8.183, 10.886, 8.936], [3.134, 3.919, 10.549], [4.754, 1.819, 3.594], [1.657, 0.353, 7.827], [4.484, 0.249, 7.737], [5.744, 10.736, 5.157]]}}, "structure_relaxed_by_dft": {"cubic_cell_side_angstrom": 11.323, "positions_angstrom": {"Na": [[10.024, 6.959, 4.9], [9.9, 1.795, 1.093], [5.266, 6.753, 10.634], [0.757, 10.323, 3.001], [2.662, 4.08, 5.064], [9.123, 4.777, 3.061], [9.386, 0.776, 4.416], [4.201, 8.966, 2.495], [7.107, 6.704, 6.058], [10.375, 7.112, 0.886], [5.351, 3.911, 6.254]], "O": [[5.165, 6.032, 6.995], [1.825, 6.272, 4.544], [8.222, 8.186, 4.831], [1.508, 0.356, 9.416], [3.563, 10.151, 8.147], [2.301, 5.929, 2.038], [0.141, 5.491, 8.612], [0.992, 3.763, 6.801], [7.457, 2.983, 6.515], [5.384, 1.689, 7.284], [2.578, 5.632, 7.467], [10.238, 9.307, 6.975], [7.887, 0.678, 7.77], [2.382, 8.833, 3.767], [9.196, 4.345, 7.876], [3.098, 5.41, 11.079], [9.981, 10.928, 2.517], [11.204, 10.598, 5.087], [1.181, 7.045, 0.107], [7.364, 10.853, 4.859], [8.462, 5.783, 1.115], [8.709, 5.049, 5.336], [9.599, 11.094, 9.611], [2.409, 0.189, 0.581], [1.207, 10.164, 7.22], [8.126, 9.332, 8.318], [10.992, 6.329, 2.919], [7.938, 0.495, 1.22], [1.003, 1.802, 2.079], [0.21, 10.349, 11.274], [7.088, 10.934, 10.073], [6.121, 1.64, 2.746], [10.112, 2.748, 3.124], [7.623, 9.517, 2.535], [9.376, 6.954, 7.807], [6.974, 2.758, 9.083], [9.046, 3.542, 11.307], [4.726, 0.408, 4.497], [9.244, 5.762, 10.113], [5.429, 10.634, 6.759], [4.79, 0.534, 9.388], [4.524, 3.115, 4.417], [2.085, 3.778, 9.26], [3.01, 0.976, 7.245], [4.664, 3.725, 10.01], [3.562, 1.543, 2.483], [3.264, 7.761, 6.143], [9.967, 2.7, 6.032], [6.952, 4.832, 10.67], [5.714, 9.221, 4.385], [5.413, 0.012, 0.66], [0.84, 2.083, 4.77], [9.117, 9.513, 0.421], [10.345, 8.614, 9.585], [3.664, 7.553, 0.749], [0.414, 1.263, 7.291], [5.018, 9.333, 10.216], [6.326, 2.43, 0.295], [0.694, 8.252, 5.736], [2.724, 2.809, 0.293], [3.793, 7.549, 8.763], [2.409, 9.354, 10.295], [1.145, 4.12, 3.334]], "P": [[0.19, 9.657, 6.171], [8.477, 4.907, 11.235], [2.494, 6.617, 0.643]], "Si": [[1.446, 4.684, 8.073], [6.909, 1.978, 7.671], [8.843, 3.852, 6.345], [0.344, 2.703, 3.307], [7.392, 9.309, 4.142], [5.526, 10.866, 10.427], [3.792, 6.742, 7.304], [3.663, 9.069, 9.304], [0.222, 2.439, 6.229], [1.108, 5.741, 3.148], [6.213, 3.378, 10.339], [2.453, 1.623, 1.358], [6.454, 1.143, 1.261], [2.162, 7.837, 4.954], [10.162, 9.903, 10.577], [1.68, 10.721, 10.699], [8.711, 10.439, 1.747], [9.518, 8.515, 8.184], [9.853, 5.595, 8.611], [8.147, 10.877, 8.885], [3.121, 3.897, 10.503], [4.72, 1.79, 3.613], [1.638, 0.334, 7.804], [4.451, 0.279, 7.732], [5.729, 10.688, 5.188]]}}, "run_times": ["melt and quench on the learned potential PET-MAD-S 1.6 (with VASP's single points, to correct its pressure), 6 runs (96 to 102 atoms): 7,383 to 9,836 s each on 4 vCPUs (AMD EPYC).", "r²SCAN+rVV10 relaxation in VASP, 6 runs (96 to 102 atoms): 578 to 1,859 s each on 16 vCPUs (AMD EPYC, Intel Xeon).", "r²SCAN response to a field in VASP, 4 runs (101 to 102 atoms): 888 to 1,616 s each on 16 vCPUs (AMD EPYC, Intel Xeon).", "r²SCAN+rVV10 force constants in VASP, 4 runs (101 to 102 atoms): 886 to 1,387 s each on 16 vCPUs (AMD EPYC, Intel Xeon).", "r²SCAN+rVV10 elastic constants in VASP, 6 runs (96 to 102 atoms): 1,372 to 2,211 s each on 16 vCPUs (AMD EPYC, Intel Xeon).", "HSE06 levels in VASP, 4 runs (101 to 102 atoms): 138 to 201 s each on 16 vCPUs (AMD EPYC, Intel Xeon).", "r²SCAN optical spectrum in VASP, 4 runs (101 to 102 atoms): 344 to 615 s each on 16 vCPUs (Intel Xeon).", "r²SCAN response to a field in VASP (again, by damped steps, as the Born charges had missed their sum rule), 2 runs (101 to 102 atoms): 1,232 to 1,292 s each on 16 vCPUs (Intel Xeon)."]}